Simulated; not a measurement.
{"formula": "Y3Co2Au", "space_group": "P4/mmm", "property": "magnetic ground state among collinear orders", "method": {"name": "r²SCAN", "program": "dft", "known_error": "On metals of V to Ni other than oxides and halides in our tests, it told rightly whether a magnet has a net moment or is an antiferromagnet in 82 of 96, made strong magnets' net moments 14% too large on average, and gave moments to 13 of 22 that have no magnetic order. Its competing phases and elements may have used any of our builds. Put on one zero, their energies agreed within 0.13 meV per atom in nine of ten, but about one magnetic run in fifty ended in another state."}, "notes": ["The moments are spins alone, and a site's is that within a sphere whose radius is about 0.4 of its atom's shortest bond.", "A label such as Y1 counts that element's sites, in the structure's order.", "The values with spin–orbit coupling rest on a further run, with no atom moved and the spins started along c. All the others leave it out.", "r²SCAN puts the magnetic metals Cr, Fe and Co too low in energy beside many of their compounds, so one that has been made can seem unstable, most of all where that element is among its competing phases.", "Plain r²SCAN's moments in the antiferromagnetic metals that we tested were about right where the measured ones are large, but 1 to 2 μB too high where those are about 2 μB or less. Plain r²SCAN also gives moments, small or large, to many metals that have no magnetic order."], "caution": "Some of these results are doubtful; see the notes after them.", "structure": {"cell": {"a": 3.443, "c": 10.491}, "sites": [["Y", "1a", 0, 0, 0], ["Y", "2g", 0, 0, 0.3191], ["Co", "2h", 0.5, 0.5, 0.1649], ["Au", "1d", 0.5, 0.5, 0.5]], "relaxed_in": "r²SCAN", "starting_structure": "a calculated one from the Alexandria database"}, "values": {"magnetic_order": "antiferromagnetic", "kind_of_order_is_decided_in_this_method": true, "net_moment_μB_per_formula_unit": 0.0, "site_moments_μB": {"Y1": [0.28, -0.28], "Y2": [0.19, -0.19], "Co": [1.49, -1.49]}, "with_spin_orbit": {"sizes_of_spin_moments_μB": {"Y": 0.21, "Co": 1.49}}, "without_it_on_the_same_k_points": {"sizes_of_spin_moments_μB": {"Y": 0.22, "Co": 1.49}}, "list_of_orders": [{"order": "parallel spins", "energy_meV_per_magnetic_atom": 0}, {"order": "the ground state's order (spins opposed in none of the Co–Co pairs at 3.43 Å, none at 3.47 Å, all at 6.91 Å and none at 6.94 Å)", "energy_meV_per_magnetic_atom": 2.9}, {"order": "spins opposed in all of the Co–Co pairs at 3.43 Å, none at 3.47 Å, none at 6.91 Å and none at 6.94 Å", "energy_meV_per_magnetic_atom": 38}, {"order": "spins opposed in none of the Co–Co pairs at 3.43 Å, 1/4 at 3.47 Å, none at 6.91 Å and half at 6.94 Å", "energy_meV_per_magnetic_atom": 66}]}, "ground_state": {"method": "r²SCAN", "program": "dft", "energy_above_hull_meV_per_atom": 41}, "notes_on_the_results": {"notes": ["By their coarse meshes of k-points, the list's energies can be several meV off.", "Spins are parallel out to 6.89 Å, and opposed in all of the Co–Co pairs at 7.03 Å and in none at 7.70 Å. The spins form (001) layers 3.5 to 7.0 Å apart, two up and two down.", "This is the lowest state found from 14 collinear starts. The list's distances and energies, per Co, are from rougher runs with fewer k-points, on the structure relaxed from parallel spins. With the two compared states relaxed and with the full k-points, this state lies 4.3 meV per Co below parallel spins. The list leaves out further states, from +67 up."]}}